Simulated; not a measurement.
{"formula": "Sc4Pd2AgZn", "space_group": "R-3m", "property": "optical response and colour of a metal", "method": {"name": "r²SCAN", "program": "dft", "known_error": "In our tests on 21 metals, its reflectance near 633 nm missed the measured one by 4 percentage points in the median, but by 19 to 28 in copper, TiN and AuAl₂, and in an earlier test by 38 in VN."}, "notes": ["The spectrum is that of independent particles, without local fields or spin–orbit coupling. The free electrons' damping isn't calculated, but taken as 0.1 eV. The transitions between bands are smeared by 0.1 eV, and their lifetimes, which would smooth peaks and dips, are left out.", "A reflectance is a flat surface's at normal incidence, and the colour is that of its mirror reflection in daylight. They and ε are means over polarisations. The film is free-standing and has that mean ε, and the sunlight is AM1.5G. The sphere is far smaller than the wavelength, and a value for a range is a mean over photon energy. The dip is the lowest clear local minimum from 390 to 750 nm, and its place is only rough.", "The lowest plasmon is taken as the first energy at which ε₁ rises through zero with an ε₂ under 2, or under 5 if that zero is sharp. The strongest peak of energy loss can lie far higher. Over 8 eV ε₁ often grazes zero, so the plasmon can be many eV wide, and another zero could have counted. Its energy hasn't been tested against measurement."], "values": {"unscreened_plasma_energy_of_free_electrons_eV": 4.8, "least_unscreened_plasma_energy_over_polarisations_eV": 4.6, "polarisation_of_plasmon_and_onset": "none, as they are those of the mean ε", "lowest_plasmon_eV": 12.14, "interband_onset_eV": null, "reflectance_percent": {"450 nm": 27, "550 nm": 32, "633 nm": 48, "650 nm": 52}, "permittivity_at_633_nm": {"ε1": -3.1, "ε2": 5.5}, "dip_in_reflectance": {"wavelength_nm": 480, "reflectance_percent": 26}, "interband_ε2": {"0.5 eV": 71, "0.75 eV": 18, "1 eV": 9.1, "1.25 eV": 5.7, "1.5 eV": 6.9, "2 eV": 5.1, "3 eV": 7.7, "5 eV": 9.1}, "plasmonic_quality_−ε1/ε2_at_633_nm": 0.56, "colour_CIELAB": {"L*": 65, "a*": 12, "b*": 9, "C*": 15}, "sunlight_absorbed_by_an_opaque_piece_percent": 40, "daylight_through_a_10_nm_film_percent": 58, "width_of_hyperbolic_range_eV": 0.0, "absorption_of_a_small_sphere_in_water_um2_per_um3": {"400 to 700 nm": 27, "700 to 1350 nm": 9.0}, "mean_interband_ε2_from_800_to_2500_nm": 15}, "structure": {"cell": {"a": 4.71, "c": 23.123}, "sites": [["Sc", "6c", 0, 0, 0.1261], ["Sc", "6c", 0, 0, 0.3764], ["Pd", "6c", 0, 0, 0.2482], ["Ag", "3a", 0, 0, 0], ["Zn", "3b", 0, 0, 0.5]], "relaxed_in": "r²SCAN", "starting_structure": "a calculated one from the Alexandria database"}, "ground_state": {"method": "r²SCAN", "program": "dft", "energy_above_hull_meV_per_atom": 15, "magnetic_order": "none"}, "notes_on_the_results": {"notes": ["The free electrons' plasma energy is 4.80 eV (4.9 across c and 4.6 along c). The mean ε₁ first rises through zero at 2.24 eV, but with an ε₂ of 5.5 that is too damped to count as a plasmon. The lowest zero that is sharp, or has little loss, is the plasmon at 12.14 eV.", "Up to 8 eV, the mean ε₂ of the transitions between bands has local peaks of 10 at 3.9 eV and 11 at 5.2 eV. It is already over 1 at 0.3 eV, the lowest energy that is looked at, so no onset is given. A clear window, in which it stays under 1 just above the plasmon, is looked for only where the plasmon lies under 5 eV.", "Between 0.5 and 5 eV, a small sphere of it in water absorbs with its most prominent peak at 2.00 eV, where its cross-section for each volume is 39 μm² per μm³ and ε is −2.5 + 5.3i. The sphere's plasmon needs ε₁ near −3.5 and a small ε₂."]}, "run_times": {"this_property": ["r²SCAN single point with independent-particle optics (8 atoms, 500 k-points, 131 bands, k·p interpolation between the k-points): 1.7 min on 4 vCPUs (AMD EPYC)."]}}